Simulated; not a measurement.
{"formula": "Sc5HfPt6", "space_group": "Immm", "property": "electric field gradients and quadrupole couplings", "method": {"name": "r²SCAN", "program": "dft", "known_error": "In our tests on 74 crystals, 83 quadrupole couplings of various elements lay typically 10% from the measured ones, and within 25% four times in five, though small ones can be far off."}, "notes": ["Spin–orbit coupling is left out, which can move the gradients at and beside Hf and Pt. In our tests it moved some heavy elements' by next to nothing, and Bi's in Bi₂Se₃ by over half."], "caution": "Some of these results are doubtful; see the notes after them.", "values": {"sites": null}, "structure": {"cell": {"a": 4.644, "b": 6.625, "c": 13.955}, "sites": [["Sc", "2a", 0, 0, 0], ["Sc", "4i", 0, 0, 0.3293], ["Sc", "4j", 0.5, 0, 0.166], ["Hf", "2d", 0.5, 0, 0.5], ["Pt", "4h", 0, 0.2379, 0.5], ["Pt", "8l", 0, 0.2534, 0.1617]], "relaxed_in": "r²SCAN", "starting_structure": "a calculated one from the Alexandria database"}, "ground_state": {"method": "r²SCAN", "program": "dft", "energy_above_hull_meV_per_atom": 42, "magnetic_order": "none"}, "notes_on_the_results": {"notes": ["The gradients are for atoms at rest. Vzz is the tensor's principal value of largest size, in 10²¹ V/m², and η its asymmetry. A site's number counts its element's sites in the structure's order. None is given as a value, since a gradient at Pt didn't settle.", "The gradient at Pt1 didn't settle, since its Vzz of about −1.22 changes by 0.77 on a coarser mesh of k-points.", "The gradient at Pt2 didn't settle, since its Vzz of about −0.16 changes by 0.42 on a coarser mesh of k-points.", "Vzz at other sites: Sc1 +1.08, Sc2 −0.22, Sc3 +0.35, Hf +0.12. Vzz at Sc2, Sc3 and Hf is unsure, since it changes much with the k-points.", "At another element's site that isn't called unsure, a coarser mesh of k-points may change the gradient by up to a quarter, or by 0.04 × 10²¹ V/m² where it is small."]}, "run_times": {"this_property": ["r²SCAN single point with electric field gradients, 2 runs (12 atoms, 800 eV cutoff): 27 s (432 k-points) and 59 s (960 k-points) on 16 vCPUs (AMD EPYC)."]}}